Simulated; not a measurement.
{"formula": "CeOSe", "space_group": "P4/nmm", "property": "refractive index and optical absorption", "method": {"name": "r²SCAN by independent particles, moved to HSE06's gap, without excitons, local fields, phonons or spin–orbit coupling", "program": "dft", "known_error": "In our test on PbTe, whose gap spin–orbit coupling nearly closes, this method falsely made it a solar cell of 28% efficiency."}, "notes": ["The onsets share the error of HSE06's gap. In our three tests on gaps that end in an empty f level, HSE06 without spin–orbit coupling lay 0 to 1.1 eV above the measured optical gap."], "caution": "Some of these results are doubtful; see the notes after them.", "values": {"refractive_index_at_long_wavelengths": 4.42, "electronic_permittivity": 19.5, "refractive_index_at_589_nm": 2.61, "refractive_index_at_589_nm_by_polarisation": {"across c": 2.54, "along c": 2.74}, "birefringence_at_long_wavelengths": 0.589, "birefringence_at_589_nm": 0.205, "abbe_number": null, "onset_of_direct_absorption_at_1_per_μm_eV": 0.62, "onset_above_band_gap_eV": 0.04, "onset_of_direct_absorption_at_10_per_μm_eV": 0.96, "direct_absorption_at_589_nm_per_μm": 65, "efficiency_of_an_ideal_solar_cell_0.5_μm_thick_by_direct_absorption_percent": 17.5}, "structure": {"origin_choice": 2, "cell": {"a": 3.941, "c": 7.012}, "sites": [["Ce", "2c", 0.25, 0.25, 0.1801], ["O", "2a", 0.75, 0.25, 0], ["Se", "2c", 0.25, 0.25, 0.6334]], "relaxed_in": "r²SCAN", "starting_structure": "a calculated one from the Alexandria database"}, "ground_state": {"method": "r²SCAN", "program": "dft", "energy_above_hull_meV_per_atom": 0, "magnetic_order": "none"}, "notes_on_the_results": {"notes": ["Spin–orbit coupling takes much of HSE06's gap, so this spectrum, which lacks it, may be far from the real one.", "Every transition is moved up by 0.42 eV, which makes the least direct gap 0.57 eV, as in HSE06. That is also its band gap.", "The transition across r²SCAN's least direct gap, at Γ, is weak: its Kane energy 2|p|²/m is 0.21 eV, as a mean over polarisations (0.31 across c and 0.00 along c). Several states lie at each end, and the Kane energy is summed over those at one end. No transition at that point up to 3.0 eV higher has a mean Kane energy of 1 eV.", "Some polarisation reaches 1 per μm at 0.61 eV, and at 0.76 eV all of them do, a spread of 0.15 eV. By axis, it is first reached at 0.61 eV across c and 0.76 eV along c.", "Up to 8 eV, the mean ε₂, smoothed by 0.1 eV, has peaks of 21 at 1.2 eV, 3.4 at 4.2 eV and 8.4 at 6.4 eV.", "Light of 589 nm lies above the direct gap, so the index there is the real part of a complex one, which we haven't tested and which can change fast with the wavelength. The mean index doesn't rise from 656 nm to 486, where it is 3.78 and 2.30, so it has no Abbe number.", "Sunlight (AM1.5G) offers 63.6 mA/cm² above the band gap of 0.57 eV, of which a film 500 nm thick on a mirror, with no reflection at its front, absorbs 62.1. With only the radiative loss of a perfect absorber with that gap, a film's efficiency would be 17.5%. That is as uncertain as the absorption near the edge.", "The shift exceeds the gap that it corrects, so the strength of the absorption near the edge is uncertain. r²SCAN misplaces the f levels of Ce, so the transitions from or to them are unreliable.", "Where absorption is strong near so narrow a direct gap, a small error in that gap changes the index greatly, even at long wavelengths. So the index, the permittivity and any birefringence may be far off.", "Spin–orbit coupling, which is left out, narrows the least direct gap by 0.21 eV, and may move the onsets by as much. A solar cell's efficiency could be far from this one.", "The remaining notes are on the crystal's structure and ground state.", "In r²SCAN, a gap as narrow as this crystal's is often half the real one, or less."]}, "run_times": {"this_property": ["HSE06 single point with band energies, 2 runs (6 atoms, 128 k-points): 30 s (bands at 1 k-point) and 41 s (bands at 3 k-points) on 16 vCPUs (AMD EPYC).", "HSE06 single point (6 atoms, 128 k-points): 19 s on 16 vCPUs (AMD EPYC).", "r²SCAN single point with independent-particle optics (6 atoms, 294 k-points, 147-point k-mesh for the optics, 81 bands, k·p interpolation between the k-points): 30 s on 4 vCPUs (AMD EPYC).", "r²SCAN single point with independent-particle optics (6 atoms, 294 k-points, 1 k-point for the optics, 32 empty bands): 11 s on 4 vCPUs (AMD EPYC).", "Together these used 27 vCPU-minutes."]}}